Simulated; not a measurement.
{"step": "CH3N* → CH3* + N*", "face": "η₂-CuAl(001)", "about": "Part of a network of reactions for the thermal atomic layer deposition of CuAl on itself. The slab was cut from the crystal at rev-vdW-DF2's lattice (a = 12.064, b = 4.085, c = 6.914 Å), and is 11.3 Å thick, with its lowest 70% of atoms held and Al and Cu outermost. That cell is monoclinic, with β = 124.9°. In rev-vdW-DF2 it had the lowest surface energy of 43 endings of 6 low-index faces that aren't polar, each in its smallest cell, at chemical potentials midway between those of the film's equilibria with its two neighbouring solids. In rev-vdW-DF2's tests of this slab with Cl, CO and an adatom, a finer k-mesh than the energies' moved an energy of adsorption by up to 0.02 eV (1.6%), a wider cell (where the site was the same) by 0.01 eV (1.1%), and more held layers by 0.05 eV (3.6%), where the percentages are of those energies' mean size. The film is taken to be this form of the crystal, though it may grow in another, or be amorphous.", "method": "Plane-wave PAW DFT in our DFT code. rev-vdW-DF2 made the structures and vibrations, from starts that learned potentials proposed, and r²SCAN+rVV10, optB88-vdW and RPBE are single points on those structures. optB88-vdW is close kin to rev-vdW-DF2, so their agreement shows little, and RPBE has no dispersion, so it binds large fragments too weakly. A star marks what is adsorbed. Each fragment is alone in its cell on a clean face, where a film that grows is crowded and rough. Energies are electronic, with no zero-point energy unless they say so. The slab is Al60Cu55, with its lowest 80 atoms held, in a cell of 1.23 nm² by 27.5 Å, with a dipole correction. Its k-mesh is 2×2 shifted for structures and 3×3 shifted for energies, which are extrapolated from a Gaussian smearing of 0.2 eV. Each energy had a search for lower electronic states. rev-vdW-DF2's also tested for a magnet, and the other methods have spin only where it found one. Wavenumbers are with the slab held still, so by the reduced mass the stretch of a bond to one of its atoms is too low, by up to about half where that atom is much the lighter. Reactants and products are each at their lowest found, and apart, from runs that aren't among those timed here. Atoms count as bonded within 1.22 times the sum of their covalent radii plus 0.1 Å, and hollows of different stacking aren't told apart.", "search": "The learned potential PET-MAD began 18 scans and 40 guesses with the bonds half made, and refined the lowest, which it also tried at 24 other places. Another learned potential climbed from 32 copies of the lowest tops. DFT tried 3 of the lowest paths, and a lower one may exist. Moves between sites and conformers are taken to be faster than the step. One calculator jumped between all these structures, which is the likely cause of any warning on its trajectory's energy.", "known_errors": ["Against 15 barriers of small molecules on Ru, Rh, Ir and NiAl, derived from measurements (three are those of functionals that match molecular beams, one of them RPBE), the mean absolute error was 0.41 eV (46% of the mean size) in rev-vdW-DF2, 0.50 (55%) in r²SCAN+rVV10, 0.35 (39%) in optB88-vdW and 0.16 (18%) in RPBE. On average rev-vdW-DF2 put the 7 from the gas 0.56 eV (77%) too low, the 5 splittings on the surface 0.29 eV (31%) too low and the 3 recombinations 0.28 eV (22%) too high. In rev-vdW-DF2, 29 differences between them of over 0.2 eV (0.87 on average) were 58% off, and 86% had the right sign. So rev-vdW-DF2 missed our pass mark (0.2 eV and 25%, with differences under 50% off and 85% right in sign). RPBE met it. Trends between faces are barely tested. No measured case had a halogen, a precursor or a large ligand, or was on Mo or a silicide.", "A random 162 steps were searched again on PET-MAD alone, about three times as hard and from another seed. In rev-vdW-DF2 its top was over 0.1 eV lower (about 14% of a typical barrier) in 24, and that much higher in 11. Only 10 of the lower ones were converged saddles that lead to the products, and those were at most 0.5 eV lower.", "As a test of the program alone, VASP made r²SCAN+rVV10 single points on the same structures for 1099 steps of smaller fragments without spin. Its barriers differed from our DFT code's by a mean 0.004 eV (0.6% of their mean size), and by at most 0.03."], "outcome": "The top is a saddle that was converged on DFT's forces, with a negative curvature along its mode. DFT relaxations from its two sides gave the structures before and after it. Those could stop at 0.05 eV/Å, so either may be a shelf and no true minimum.", "top_above_the_reactants_eV": {"rev-vdW-DF2": 1.9, "r²SCAN+rVV10": 1.83, "optB88-vdW": 1.92, "RPBE": 1.96, "range": "0.13 eV, 7% of their mean size (0.09 eV without RPBE)"}, "reaction_energy_eV": {"rev-vdW-DF2": -0.18, "r²SCAN+rVV10": -0.4, "optB88-vdW": -0.23, "RPBE": -0.17, "range": "0.23 eV, 94% of their mean size (0.22 eV without RPBE)", "signs": "agree"}, "rates": {"about": "By transition-state theory, at kT/h over the highest in free energy of the top and the two sides, with no tunnelling, diffusion or count of equivalent paths. Where two fragments meet, a constant is per site, and is to be multiplied by both coverages. The adsorbate's atoms vibrate harmonically on a rigid slab, with imaginary modes and those under 50 cm⁻¹ raised to that, which understates the entropy of what is loosely bound.", "°C": [200, 300, 400], "forward": {"rev-vdW-DF2_zero_point_change_to_the_top_eV": -0.11, "rev-vdW-DF2_prefactor_over_the_top_at_300_°C_per_s": "4.8e+13", "log10_rate_constant_per_s": {"rev-vdW-DF2": [-5.4, -2.0, 0.4], "r²SCAN+rVV10": [-4.7, -1.4, 1.0], "optB88-vdW": [-5.7, -2.2, 0.2], "RPBE": [-6.1, -2.5, 0.0], "range": [1.4, 1.1, 1.0], "range_without_RPBE": [1.0, 0.8, 0.8]}}, "backward": {"rev-vdW-DF2_zero_point_change_to_the_top_eV": -0.04, "rev-vdW-DF2_prefactor_over_the_top_at_300_°C_per_s": "1.6e+13", "log10_rate_constant_per_s": {"rev-vdW-DF2": [-8.6, -4.7, -2.0], "r²SCAN+rVV10": [-10.2, -6.1, -3.1], "optB88-vdW": [-9.3, -5.4, -2.6], "RPBE": [-9.1, -5.2, -2.4], "range": [1.6, 1.4, 1.1], "range_without_RPBE": [1.6, 1.4, 1.1]}}}, "in_rev-vdW-DF2": {"apart": {"CH3N*": "N to 2 Al", "CH3*": "C to 1 Al", "N*": "N to 2 Al and 2 Cu"}, "along_the_path": {"before": {"eV_against_the_top_on_the_structures_mesh": -1.78, "parting_C1–N5_Å": 1.48, "bonded": "N to 2 Al and 2 Cu"}, "top": {"eV_against_the_top_on_the_structures_mesh": 0.0, "parting_C1–N5_Å": 2.09, "bonded": "C to 1 Al; N to 2 Al and 2 Cu"}, "after": {"eV_against_the_top_on_the_structures_mesh": -2.13, "parting_C1–N5_Å": 3.18, "bonded": "C to 1 Al; N to 2 Al and 2 Cu"}}, "at_the_top": {"bonds_to_the_slab_Å": {"C1–Al(s)": [2.35], "N5–Al(s)": [1.83, 1.89], "N5–Cu(s)": [2.17, 2.17]}, "own_bonds_Å": {"C1–H2": 1.09, "C1–H3": 1.11, "C1–H4": 1.09}, "bader_charge_e": -1.78, "bader_charges_e": {"C1": -0.21, "H2": 0.05, "H3": 0.01, "H4": 0.05, "N5": -1.67}, "work_function_eV": {"clean": 4.09, "with_it": 3.92}, "d_band_centre_of_the_bonded_atoms_when_clean_eV": -3.45, "largest_move_of_a_slab_atom_Å": 0.49, "wavenumbers_cm-1": "565i 69i 81 197 204 262 567 648 704 1022 1351 1385 2897 3078 3156", "structure_Å": "C1 0.00 0.00 2.44; H2 0.99 -0.14 2.88; H3 -0.56 -0.95 2.36; H4 -0.60 0.79 2.89; N5 0.68 1.17 0.85; Al(s) -0.17 -0.28 0.12; Cu(s) 2.40 0.22 -0.07; Cu(s) -0.98 2.22 -0.07; Al(s) 1.57 2.67 0.13"}}, "run_times": ["a search for a fragment's poses with the learned potential PET-MAD (120 atoms): 333 s on 16 vCPUs (Intel Xeon).", "a search for a step's saddles with the learned potential PET-MAD (120 atoms): 1,450 s on 16 vCPUs (AMD EPYC).", "rev-vdW-DF2 search for a saddle and its ends in our DFT code, with the learned potential PET-MAD choosing the steps (120 atoms): 945 s on 16 vCPUs (AMD EPYC).", "rev-vdW-DF2 relaxation of a slab in our DFT code (115 atoms): 109 s on 16 vCPUs (Intel Xeon).", "rev-vdW-DF2 single point on a slab in our DFT code, with a search for lower electronic states, 3 runs (115 to 120 atoms): 61 to 696 s each on 16 vCPUs (AMD EPYC, Intel Xeon).", "r²SCAN+rVV10 single point on a slab in our DFT code, with a search for lower electronic states, 2 runs (115 to 120 atoms): 171 to 443 s each on 16 vCPUs (AMD EPYC, Intel Xeon).", "optB88-vdW single point on a slab in our DFT code, with a search for lower electronic states, 2 runs (115 to 120 atoms): 64 to 266 s each on 16 vCPUs (AMD EPYC, Intel Xeon).", "RPBE single point on a slab in our DFT code, with a search for lower electronic states, 2 runs (115 to 120 atoms): 43 to 156 s each on 16 vCPUs (AMD EPYC, Intel Xeon).", "searches for saddles and their ends with a learned potential, and not DFT (120 atoms): 19 s on one shared H100.", "rev-vdW-DF2 force constants of an adsorbate by finite differences in our DFT code (120 atoms): 534 s on 16 vCPUs (AMD EPYC)."]}